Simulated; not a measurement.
{"formula": "RbKCeF6", "space_group": "P-31c", "property": "Bader charges", "method": {"name": "r²SCAN, with Bader's analysis of the density", "program": "our DFT code", "known_error": "In our tests on over 100 crystals, our DFT code's and VASP's mean charges of an element differed by 0.01 e in the median, and by about 0.3 e at most, in perchlorates, where our DFT code's match a calculation with all the electrons."}, "notes": ["A Bader charge is not an oxidation state: in a salt it's usually smaller, and in an alloy it also counts how the atoms share the space.", "Our own script averages the atoms' charges, and gives any maximum of the density on a bond between two like atoms of a non-metal or metalloid to those atoms.", "The remaining notes are on the crystal's structure and ground state.", "The gap of a halide in r²SCAN is typically 25 to 35% too narrow, by our tests."], "structure": {"cell": {"a": 6.642, "c": 10.296}, "sites": [["Rb", "2b", 0, 0, 0], ["K", "2c", "1/3", "2/3", 0.25], ["Ce", "2d", "2/3", "1/3", 0.25], ["F", "12i", 0.0537, 0.3928, 0.6385]], "relaxed_in": "r²SCAN", "starting_structure": "a calculated one from the Alexandria database"}, "values": {"mean_charges_e": {"Rb": 0.93, "K": 0.91, "Ce": 2.61, "F": -0.74}, "mean_basin_volumes_Å3": {"Rb": 27.7, "K": 20.2, "Ce": 16.0, "F": 19.3}}, "ground_state": {"method": "r²SCAN", "program": "our DFT code", "energy_above_hull_meV_per_atom": 75, "magnetic_order": "none"}, "notes_on_the_results": {"notes": ["The basins leave out 9% of the cell, where the density is under 0.001 electrons per bohr³."]}, "run_times": {"this_property": ["Our DFT code, r²SCAN single point with Bader charges (18 atoms, 144 k-points): 2.0 min on 4 vCPUs (Intel Xeon)."]}}